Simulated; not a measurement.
{"compound": "Hf(NO3)4", "formula": "HfN4O12", "g_per_mol": 426.5, "ligands_with_charges_guessed_from_their_bond_lengths": {"NO3": "O=[N+]([O-])[O-], bound by 2 O in the start"}, "crystal": "This packing is hypothetical. The start is the measured structure of Ti(NO3)4 (Garner and Wallwork, 1966, Journal of the Chemical Society A: Inorganic, Physical, Theoretical (1966-1971) 1966 1496; COD 1537326), with its Ti replaced by Hf. A real crystal of the compound, if there is one, may pack or join in another way, which would probably make it less volatile. As it's used here, it's in P2_1/c and is made of molecules, with 4 HfN4O12 in a primitive cell.", "method": "Plane-wave PAW DFT in VASP 6.6.1, at 520 eV, without spin–orbit coupling. rev-vdW-DF2 relaxed the crystal, with its cell and in its starting symmetry unless a mode at Γ proved clearly unstable, and the free molecule. r²SCAN-D4, r²SCAN+rVV10 and, in all but the dearest crystals, PBE0-D4 are single points on those structures. The compound is taken to stay this crystal and to evaporate whole: melting, other crystal forms, the loss of a ligand and decomposition weren't calculated, so a value doesn't show that it can be sublimed. Each molecule is in a cube that keeps it over 9 Å from its images, with a dipole correction. The crystal's k-mesh is 2×2×2 for its energies, in a primitive cell of 7.9×8.7×13.6 Å. PBE0's exact exchange is cut off at 7 Å in both phases. No larger or smaller molecule was tried in the vapour. Every method shares rev-vdW-DF2's harmonic vibrations. The crystal has no thermal expansion or disorder, which overstates the entropy of sublimation and the pressure. The gas is ideal, with one conformer and any mirror image. Above its melting point the real pressure is the liquid's, which is lower. The vibrations come from finite differences, of 0.015 Å in the gas and 0.015 Å in the crystal, in a cell of 204 atoms at one k-point, with Phonopy and no dipole–dipole correction. Imaginary modes count as real, and none as under 8 cm⁻¹.", "known_errors": ["In a check against measurements, rev-vdW-DF2 met our marks for enthalpies and temperatures, but missed our mark for changes between like compounds. They're mostly halides, carbonyls, cyclopentadienyls and β-diketonates, with no amide or alkoxide. Some vibrations, single points and gases' shapes were redone after its first scores.", "On 69 measured crystals the enthalpy's mean error was 13% in rev-vdW-DF2, 13% in r²SCAN-D4, 19% in r²SCAN+rVV10 and 11% in PBE0-D4, with biases of +8%, +3%, +17% and +3%. Part of that is the measurements', as two of one compound differ by 13% on average, in the 39 that have several. In rev-vdW-DF2 the change between 92 like pairs was off by 14 kJ/mol (81% of its mean size), with the right sign in 40 of the 53 changes of 10 kJ/mol or more.", "On 29, the kelvins at which a measured pressure is reached were off by 8%, 12%, 8% and 12%, in that order of methods, and the pressures by a mean 1.0, 1.6, 1.0 and 1.7 powers of ten. For the 16 metal-organics, hypothetical packings included, log10 of the calculated pressure over the measured one averaged +1.2, +1.9, +0.1 and +2.4, and 9 M(acac)3's entropies of sublimation were 12 to 20% too high, which r²SCAN+rVV10's high enthalpies offset.", "Hypothetical packings were off by 24% in 25 enthalpies and 15% in 6 temperatures, in rev-vdW-DF2. The worst temperature, ZrBr4's, was off by -44%.", "A second DFT program, our DFT code, repeated 44 early crystals' static energies on the same structures. It differed by a mean 1.5% in r²SCAN+rVV10, but was always lower in rev-vdW-DF2: by 4 to 7% for compounds with carbon, and by up to 18% for halides.", "In small crystals, 680 eV (six tested) or finer grids (five) moved the static energies by 0.6% at most. Another 3 Å on the least vacuum and the mesh's least repeat (eleven) moved them by up to 0.3%, or 2% in SbI3. A larger cell for the vibrations moved six crystals' entropies by up to 1.6%, and their lowest optical modes by up to 7%, but in 39 whose first cell had forces of over 0.04 eV/Å it moved the entropy by up to 6%, and in 17 of those a low mode by 10 to 58%. ", "For a random 30 early molecules of over 35 atoms, a longer search of the gas's shapes, from another seed, gained at most 0.6 kJ/mol (0.3% of the static energy). "], "spin": {"net_unpaired_electrons": "0", "about": "No other spin of the crystal's own molecule was calculated."}, "sublimation": [{"change": "Hf(NO3)4, crystal → Hf(NO3)4, gas", "static_energy_kJ_per_mol": {"rev-vdW-DF2": 83.0, "r²SCAN-D4": 81.3, "r²SCAN+rVV10": 101.7, "PBE0-D4": 72.7, "range": "29.0 kJ/mol, 34% of their mean size"}, "enthalpy_at_298_K_kJ_per_mol": {"rev-vdW-DF2": 77.6, "r²SCAN-D4": 75.9, "r²SCAN+rVV10": 96.3, "PBE0-D4": 67.3, "range": "29.0 kJ/mol, 37% of their mean size"}, "entropy_at_298_K_and_1_bar_J_per_mol_K": 210, "zero_point_change_kJ_per_mol": -3.8}], "vapour_pressure_over_the_crystal": {"°C": [-25, 25, 75], "log10_Pa": {"r²SCAN-D4": [0.0, 2.7, 4.6], "r²SCAN+rVV10": [-0.9, 1.5], "PBE0-D4": [1.8, 4.2, 5.9]}, "K_at_which_it_is_133_Pa_(1_Torr)": {"rev-vdW-DF2": 293, "r²SCAN-D4": 286, "r²SCAN+rVV10": 364, "PBE0-D4": 254, "range": "110 K, 37% of their mean size"}}, "parts_of_the_first_static_energy_kJ_per_mol": {"parting_the_rigid_molecules_in_rev-vdW-DF2": 86.2, "their_relaxing_in_the_gas_in_rev-vdW-DF2": -3.2, "the_D4_term_of_r²SCAN-D4": 43.2, "the_D4_term_of_PBE0-D4": 76.2}, "in_rev-vdW-DF2": {"mean_bonds_Å": {"relaxed_crystal": {"Hf–O": 2.192}, "gas": {"Hf–O": 2.189}}, "crystal": {"density_g_per_cm3": 3.119, "short_contacts_between_molecules_Å": {"O···N": 2.86, "O···O": 2.92, "N···N": 3.71, "Hf···O": 4.04}, "lowest_optical_modes_at_Γ_cm-1": "18 29 34 34 35 37 39 42 43 44 45 48", "space_group": "P2_1/c", "hall_symbol": "-P 2ybc", "cell_Å_and_degrees": [7.853, 13.606, 10.327, 90.0, 124.605, 90.0], "fractional_sites": "Hf 0.6689 0.1710 0.4509; O 0.2000 0.2794 0.4263; O 0.4038 0.9906 0.1034; O 0.1385 0.0143 0.7499; O 0.0210 0.3954 0.5633; O 0.3905 0.2638 0.3307; O 0.4738 0.1809 0.5395; O 0.5639 0.1320 0.2108; O 0.5126 0.0305 0.3480; O 0.8319 0.0789 0.6624; O 0.9686 0.1046 0.5318; O 0.7977 0.2877 0.3851; O 0.8569 0.2881 0.6179; N 0.3442 0.2436 0.4321; N 0.4868 0.0466 0.2124; N 0.9899 0.0624 0.6552; N 0.8998 0.3291 0.5240"}, "gas": {"Hf(NO3)4": {"search": "The learned potential OrbMol-v2 relaxed 8 shaken starts, with any groups turned, and no other isomer tried. DFT relaxed the shape that it has in the crystal's start, and the potential's lowest. They ended within 0.3 kJ/mol.", "ligand_atoms_at_bonding_distance": "Hf has 8 O", "dipole_D": 0.0, "symmetry_within_0.3_Å": {"symmetry_number": 4}, "lowest_modes_cm-1": "46 46 48 78 96 100 107 107 118 138 178 178", "structure_Å": "Hf 0.000 0.000 0.000; O 2.850 -2.286 -1.177; O 2.125 2.960 1.208; O -2.542 -0.069 2.876; O -2.434 -0.604 -2.906; O 1.618 -0.446 -1.406; O 1.203 -1.812 0.237; O 0.681 2.067 -0.225; O 1.424 0.858 1.425; O -0.838 -0.972 1.771; O -1.679 0.910 1.072; O -1.045 0.717 -1.783; O -1.363 -1.322 -1.090; N 1.958 -1.573 -0.808; N 1.460 2.035 0.829; N -1.746 -0.049 1.977; N -1.672 -0.414 -1.998"}}}, "run_times": ["r²SCAN single point on a molecule, to choose its spin, in VASP (17 atoms): 65 s on 16 vCPUs (AMD EPYC).", "rev-vdW-DF2 relaxation of a crystal and its cell in VASP (68 atoms): 2,108 s on 16 vCPUs (AMD EPYC).", "rev-vdW-DF2 force constants of a crystal by finite differences in VASP, 7 runs (204 atoms): 1,852 to 3,933 s each on 32 vCPUs (AMD EPYC).", "phonons and free energies from the force constants, in Phonopy (68 atoms): 3 s on 4 vCPUs (AMD EPYC).", "single points on a crystal, up to r²SCAN+rVV10, in VASP (68 atoms): 431 s on 16 vCPUs (AMD EPYC).", "single points on a crystal, up to PBE0, in VASP (68 atoms): 6,196 s on 16 vCPUs (AMD EPYC).", "rev-vdW-DF2 single point on a molecule in its crystal's shape, in VASP (17 atoms): 97 s on 16 vCPUs (Intel Xeon).", "a search of a molecule's shapes, with the learned potential OrbMol-v2 (17 atoms): 35 s on 8 vCPUs (Intel Xeon).", "rev-vdW-DF2 relaxation of a molecule in VASP, 2 runs (17 atoms): 735 to 1,179 s each on 16 vCPUs (AMD EPYC, Intel Xeon).", "rev-vdW-DF2 force constants of a molecule by finite differences in VASP (17 atoms): 942 s on 16 vCPUs (AMD EPYC).", "single points on a molecule, up to r²SCAN+rVV10, in VASP (17 atoms): 195 s on 16 vCPUs (AMD EPYC).", "single points on a molecule, up to PBE0, in VASP (17 atoms): 145 s on 16 vCPUs (AMD EPYC)."]}